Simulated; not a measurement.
{"material": "MgNi2In", "structure_type": "space group Fm-3m", "space_group": "Fm-3m (225)", "method": "Plane-wave PAW DFT, on a perfect, fully ordered crystal. r²SCAN, PBEsol and RPBE each relaxed it at 0 K within its space group, and searched its primitive cell for a lower electronic or magnetic state. Each keeps its own lattice. The main method is r²SCAN, whose lattice and moments any further method takes, with no such search. Spin–orbit coupling is left out unless it's named. Each film or square line is a flawless single crystal at 295 K, with the bulk's bands, and with walls that are assumed to scatter every electron diffusely. Grain boundaries, liners, surface states and confinement are left out, so the narrowest widths only show that model's limit. It's solved in the relaxation-time approximation, in which each state takes the transport time of the nearest patch of the Fermi surface in the bulk's full Boltzmann solution for scattering by phonons. A mean is over 192 evenly spread orientations, as for long grains in series.", "lab_check": "This model passed its lab check on elemental metals' films. With diffuse faces the main method differed from 16 measured rises in resistivity of thin single-crystal films, of 6 elemental metals and nearly all from one laboratory, by 39% on average (12 too low), where our limit for passing is 50%, and gave about half of the one magnet's. It differed from 12 less certain values by a factor of 1.5 on average. An earlier study of this model missed a stricter limit on more films. Lines are unchecked. No compound has a firm check.", "conventional_cell_by_method": {"r²SCAN": {"a_A": 6.1188}, "PBEsol": {"a_A": 6.0974}, "RPBE": {"a_A": 6.2607}}, "primitive_cell_in_r²SCAN": {"vectors_A": [[0.0, 3.0594, 3.0594], [3.0594, 0.0, 3.0594], [3.0594, 3.0594, 0.0]], "fractional_sites": [["Mg", 0.0, 0.0, 0.0], ["Ni", 0.25, 0.25, 0.25], ["Ni", 0.75, 0.75, 0.75], ["In", 0.5, 0.5, 0.5]]}, "largest_difference_from_a_fuller_solution_on_the_Cartesian_axes_at_5_to_20_nm_percent": {"r²SCAN": 0.8, "PBEsol": 0.9, "RPBE": 0.8, "r²SCAN with spin–orbit coupling": 0.8}, "widths_nm": [2, 3, 4, 5, 7, 10, 15, 20, 30, 50], "mean_resistivity_uohm_cm": {"r²SCAN": {"bulk": 6.36, "film": [23.4, 18.5, 15.9, 14.2, 12.2, 10.6, 9.21, 8.51, 7.78, 7.19], "line": [44.9, 32.5, 26.2, 22.4, 18.0, 14.6, 11.9, 10.5, 9.12, 7.98]}, "PBEsol": {"bulk": 6.11, "film": [22.7, 17.9, 15.3, 13.7, 11.7, 10.2, 8.86, 8.18, 7.48, 6.91], "line": [43.8, 31.7, 25.5, 21.8, 17.4, 14.1, 11.5, 10.1, 8.77, 7.67]}, "RPBE": {"bulk": 7.11, "film": [24.9, 19.7, 17.0, 15.2, 13.1, 11.4, 10.0, 9.29, 8.55, 7.94], "line": [47.0, 34.2, 27.6, 23.7, 19.1, 15.6, 12.8, 11.4, 9.91, 8.75]}, "r²SCAN with spin–orbit coupling": {"bulk": 6.62, "film": [23.9, 18.9, 16.2, 14.5, 12.5, 10.8, 9.49, 8.77, 8.04, 7.45], "line": [45.5, 33.0, 26.7, 22.8, 18.3, 14.9, 12.2, 10.8, 9.38, 8.24]}}, "least_and_most_of_the_orientations_tried_in_r²SCAN_uohm_cm": {"film": {"5 nm": [12.8, 15.6], "10 nm": [9.93, 11.5], "20 nm": [8.11, 9.02]}, "line": {"5 nm": [21.1, 24.0], "10 nm": [13.7, 15.3], "20 nm": [9.99, 10.9]}}, "by_top_face_in_r²SCAN_uohm_cm": {"(001), with the current along [110]": {"film": {"5 nm": 15.6, "10 nm": 11.5, "20 nm": 9.02}, "line": {"5 nm": 24.0, "10 nm": 15.2, "20 nm": 10.8}}, "(001), with the current at right angles to [110]": {"film": {"5 nm": 15.6, "10 nm": 11.5, "20 nm": 9.02}, "line": {"5 nm": 24.0, "10 nm": 15.3, "20 nm": 10.8}}, "(110), with the current along [1-10]": {"film": {"5 nm": 13.5, "10 nm": 9.98, "20 nm": 8.11}, "line": {"5 nm": 24.0, "10 nm": 15.3, "20 nm": 10.8}}, "(110), with the current at right angles to [1-10]": {"film": {"5 nm": 12.8, "10 nm": 10.1, "20 nm": 8.43}, "line": {"5 nm": 22.0, "10 nm": 14.9, "20 nm": 10.8}}, "(111), with the current along [10-1]": {"film": {"5 nm": 14.8, "10 nm": 10.7, "20 nm": 8.52}, "line": {"5 nm": 24.0, "10 nm": 15.3, "20 nm": 10.8}}, "(111), with the current at right angles to [10-1]": {"film": {"5 nm": 14.8, "10 nm": 10.7, "20 nm": 8.52}, "line": {"5 nm": 21.4, "10 nm": 14.1, "20 nm": 10.3}}}, "mean_resistivity_of_a_10_nm_line": {"range_across_methods_as_percent_of_their_mean": 9.8, "over_copper's_in_the_same_functional": {"r²SCAN": 1.8, "PBEsol": 1.76, "RPBE": 1.79, "r²SCAN with spin–orbit coupling": 1.84}}, "mean_resistivity_of_a_5_nm_line": {"range_across_methods_as_percent_of_their_mean": 8.4, "over_copper's_in_the_same_functional": {"r²SCAN": 1.55, "PBEsol": 1.52, "RPBE": 1.53, "r²SCAN with spin–orbit coupling": 1.57}}, "run_times": ["r²SCAN relaxation of the crystal, with a search for lower electronic states, in the DFT code (4 atoms): 42 s on 32 vCPUs (Intel Xeon).", "PBEsol relaxation of the crystal, with a search for lower electronic states, in the DFT code (4 atoms): 29 s on 32 vCPUs (Intel Xeon).", "RPBE relaxation of the crystal, with a search for lower electronic states, in the DFT code (4 atoms): 17 s on 32 vCPUs (AMD EPYC).", "r²SCAN phonons and phonon-limited resistivity, in the DFT code (4 atoms): 521 s on 32 vCPUs (Intel Xeon).", "PBEsol phonons and phonon-limited resistivity, in the DFT code (4 atoms): 146 s on 32 vCPUs (AMD EPYC).", "RPBE phonons and phonon-limited resistivity, in the DFT code (4 atoms): 474 s on 32 vCPUs (Intel Xeon).", "r²SCAN with spin–orbit coupling phonons and phonon-limited resistivity, in the DFT code (4 atoms): 855 s on 32 vCPUs (AMD EPYC)."]}